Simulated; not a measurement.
{"material": "amorphous Fe₄₆B₃₁Co₁₃Hf₁₀", "nominal_atomic_percent": {"B": 31.0, "Co": 13.0, "Fe": 46.0, "Hf": 10.0}, "how_its_cells_were_made": "The learned potential PET-OMat-S 1.0 cooled 4 melts of about 100 atoms (starting temperature 3300 to 4000 K) at 91 to 110 K/ps, with its pressure corrected to DFT's, to 45% of their starting temperature, and then to 300 K in a few ps. VASP, in r²SCAN at one k-point, with collinear spin from a ferromagnetic start, then relaxed each glass's atoms and volume at 0 K. So fast a quench leaves more disorder than a real glass has, and the composition may really crystallise or unmix.", "cell": "Number 1 of 4. One cell's values scatter about the glass's.", "atoms_in_the_cell": {"B": 31, "Co": 13, "Fe": 46, "Hf": 10}, "structure": {"method": "A learned potential's quench, relaxed in r²SCAN by VASP.", "cubic_cell_side_angstrom": 10.174, "positions_angstrom": {"B": [[3.44, 6.26, 4.04], [6.96, 9.57, 3.24], [4.95, 5.92, 4.81], [7.45, 5.58, 6.9], [5.43, 9.28, 4.12], [6.78, 2.85, 3.97], [10.04, 5.05, 8.75], [0.78, 5.46, 2.61], [2.84, 10.15, 1.66], [4.06, 1.78, 5.45], [9.76, 8.93, 9.2], [10.01, 7.89, 4.41], [9.35, 1.87, 1.51], [8.03, 9.18, 9.59], [9.12, 0.71, 4.7], [4.64, 7.92, 7.22], [4.39, 3.2, 6.61], [3.63, 7.3, 8.51], [7.73, 3.8, 6.65], [9.96, 0.11, 1.61], [4.96, 6.75, 1.22], [7.86, 8.31, 6.43], [9.06, 5.05, 7.07], [2.63, 0.18, 8.31], [0.8, 7.01, 1.69], [7.66, 8.16, 2.21], [6.48, 0.74, 7.37], [0.45, 5.74, 7.19], [1.81, 0.76, 2.91], [6.26, 4.03, 9.96], [3.39, 5.84, 9.36]], "Co": [[0.91, 3.56, 2.05], [7.88, 10.04, 1.28], [9.47, 9.2, 5.74], [2.46, 4.55, 3.65], [1.3, 8.94, 2.16], [6.63, 0.57, 9.37], [0.07, 1.61, 3.35], [8.49, 9.85, 7.73], [0.33, 1.5, 5.97], [8.75, 3.66, 2.55], [4.3, 1.48, 7.76], [2.16, 2.21, 4.41], [8.46, 2.61, 5.08]], "Fe": [[5.81, 7.46, 3.17], [2.54, 0.56, 6.26], [9.17, 9.4, 3.23], [1.23, 1.5, 1.02], [3.81, 8.03, 5.12], [0.67, 9.61, 7.61], [0.06, 3.42, 7.43], [9.38, 0.75, 9.78], [6.48, 8.17, 0.33], [5.08, 2.33, 0.02], [10.0, 5.46, 0.67], [2.76, 8.61, 7.32], [9.03, 6.63, 5.77], [6.1, 3.37, 2.15], [8.41, 1.93, 7.64], [9.26, 6.61, 2.98], [9.36, 8.1, 0.89], [4.62, 3.68, 4.54], [1.54, 6.92, 3.85], [3.24, 0.99, 10.06], [6.31, 2.84, 8.2], [3.55, 8.08, 2.69], [2.36, 3.04, 6.62], [6.15, 7.17, 6.04], [6.2, 2.26, 5.94], [7.74, 7.97, 4.38], [1.16, 1.62, 8.45], [4.25, 3.94, 8.49], [5.57, 1.21, 3.93], [4.51, 9.44, 8.89], [3.51, 8.06, 0.32], [2.63, 5.89, 1.49], [1.28, 9.59, 4.6], [5.71, 4.71, 6.5], [1.05, 7.49, 6.18], [4.79, 5.32, 2.76], [6.48, 8.78, 7.86], [7.25, 0.01, 5.42], [4.91, 9.94, 6.13], [4.56, 4.73, 0.57], [7.54, 2.42, 0.46], [9.7, 3.17, 10.0], [7.82, 1.39, 3.02], [3.49, 0.15, 3.88], [7.98, 4.42, 8.79], [1.43, 9.58, 10.01]], "Hf": [[5.71, 6.23, 8.77], [8.58, 7.06, 8.47], [5.25, 0.0, 1.56], [1.98, 3.89, 9.63], [7.33, 5.72, 1.2], [0.22, 4.34, 4.87], [3.51, 2.59, 2.19], [1.3, 7.04, 9.19], [7.23, 5.12, 4.38], [3.16, 5.73, 6.6]]}}, "density": {"method": "The volume that VASP's r²SCAN gave after the learned potential's quench.", "known_error": "Against 31 measured amorphous metals it was 3% high on average, and its root-mean-square error in a change was 9%.", "g_per_cm3": 8.6}}